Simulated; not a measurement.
{"formula": "GaSb3(PO4)6", "space_group": "R3", "property": "electric field gradients and quadrupole couplings", "method": {"name": "r²SCAN", "program": "dft", "known_error": "In our tests on 74 crystals, 83 quadrupole couplings of various elements lay typically 10% from the measured ones, and within 25% four times in five, though small ones can be far off."}, "notes": ["The gradients are for atoms at rest. Vzz is the tensor's principal value of largest size. A coupling is the size of eQVzz/h, for the isotope's tabulated quadrupole moment Q (Stone, IAEA, INDC(NDS)-0833, 2021). A site's number counts its element's sites in the structure's order.", "Spin–orbit coupling is left out, which can move the gradients at and beside Sb. In our tests it moved some heavy elements' by next to nothing, and Bi's in Bi₂Se₃ by over half.", "The remaining notes are on the crystal's structure and ground state.", "The gap in r²SCAN is typically 20 to 30% too narrow, by our tests."], "values": {"sites": {"Ga": {"Vzz_1e21_V_per_m2": -0.48, "asymmetry": 0.0, "isotope": "69Ga", "quadrupole_coupling_size_MHz": 1.98, "highest_NQR_line_MHz": 0.99}, "Sb1": {"Vzz_1e21_V_per_m2": 0.24, "asymmetry": 0.0, "Vzz_axis": "along c", "isotope": "121Sb", "quadrupole_coupling_size_MHz": 3.16, "highest_NQR_line_MHz": 0.948}, "Sb2": {"Vzz_1e21_V_per_m2": -0.085, "asymmetry": 0.0, "Vzz_axis": "along c", "isotope": "121Sb", "quadrupole_coupling_size_MHz": 1.12, "highest_NQR_line_MHz": 0.335}, "Sb3": {"Vzz_1e21_V_per_m2": -1.87, "asymmetry": 0.0, "Vzz_axis": "along c", "isotope": "121Sb", "quadrupole_coupling_size_MHz": 24.5, "highest_NQR_line_MHz": 7.35}, "P1": {"Vzz_1e21_V_per_m2": -3.86, "asymmetry": 0.14}, "P2": {"Vzz_1e21_V_per_m2": -2.94, "asymmetry": 0.36}, "O1": {"Vzz_1e21_V_per_m2": 10.9, "asymmetry": 0.09, "isotope": "17O", "quadrupole_coupling_size_MHz": 6.75, "highest_NQR_line_MHz": 2.02}, "O2": {"Vzz_1e21_V_per_m2": 10.2, "asymmetry": 0.36, "isotope": "17O", "quadrupole_coupling_size_MHz": 6.33, "highest_NQR_line_MHz": 1.85}, "O3": {"Vzz_1e21_V_per_m2": 13.0, "asymmetry": 0.32, "isotope": "17O", "quadrupole_coupling_size_MHz": 8.02, "highest_NQR_line_MHz": 2.36}, "O4": {"Vzz_1e21_V_per_m2": 13.7, "asymmetry": 0.31, "isotope": "17O", "quadrupole_coupling_size_MHz": 8.47, "highest_NQR_line_MHz": 2.49}, "O5": {"Vzz_1e21_V_per_m2": 14.4, "asymmetry": 0.14, "isotope": "17O", "quadrupole_coupling_size_MHz": 8.89, "highest_NQR_line_MHz": 2.66}, "O6": {"Vzz_1e21_V_per_m2": 13.0, "asymmetry": 0.5, "isotope": "17O", "quadrupole_coupling_size_MHz": 8.03, "highest_NQR_line_MHz": 2.3}, "O7": {"Vzz_1e21_V_per_m2": 12.8, "asymmetry": 0.42, "isotope": "17O", "quadrupole_coupling_size_MHz": 7.9, "highest_NQR_line_MHz": 2.3}, "O8": {"Vzz_1e21_V_per_m2": 14.0, "asymmetry": 0.26, "isotope": "17O", "quadrupole_coupling_size_MHz": 8.64, "highest_NQR_line_MHz": 2.56}}}, "structure": {"cell": {"a": 8.265, "c": 22.303}, "sites": [["Ga", "3a", 0, 0, 0.0005], ["Sb", "3a", 0, 0, 0.21], ["Sb", "3a", 0, 0, 0.5082], ["Sb", "3a", 0, 0, 0.7161], ["P", "9b", 0.0043, 0.7096, 0.6086], ["P", "9b", 0.0499, 0.3808, 0.7745], ["O", "9b", 0.007, 0.1975, 0.0504], ["O", "9b", 0.0347, 0.8322, 0.9491], ["O", "9b", 0.0833, 0.8608, 0.5587], ["O", "9b", 0.0885, 0.8651, 0.2596], ["O", "9b", 0.1468, 0.6846, 0.334], ["O", "9b", 0.1658, 0.467, 0.4371], ["O", "9b", 0.1926, 0.4424, 0.8269], ["O", "9b", 0.1952, 0.4452, 0.1244]], "relaxed_in": "r²SCAN", "starting_structure": "a guess, made by putting other elements into another crystal's structure, and relaxing or resizing it with learned potentials"}, "ground_state": {"method": "r²SCAN", "program": "dft", "energy_above_hull_meV_per_atom": 0, "magnetic_order": "none"}, "notes_on_the_results": {"notes": ["By Löwdin's projections, Sb1's p orbital along the axis of Vzz holds 0.55 electrons, and the two across it 0.55 each on average; Sb2's p orbital along the axis of Vzz holds 0.55 electrons, and the two across it 0.55 each on average; Sb3's p orbital along the axis of Vzz holds 0.55 electrons, and the two across it 0.55 each on average. These counts move charge from anions to cations, so they compare only between sites with like neighbours, and to about 0.03 electron. In our tests an imbalance of under 0.2 electron followed the gradient poorly."]}, "run_times": {"this_property": ["r²SCAN single point with electric field gradients (34 atoms, 98 k-points): 15 s on 16 vCPUs (AMD EPYC).", "r²SCAN single point (34 atoms, 98 k-points): 20 s on 16 vCPUs (AMD EPYC).", "Together these used 9.3 vCPU-minutes."]}}